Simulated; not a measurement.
{"formula": "KZr2F8", "space_group": "C2/m", "property": "a calculation that gave no result", "of": {"calculation": "magnetocrystalline anisotropy", "settings": {"functional": "r2SCAN", "self-consistent": false}}, "method": {"name": "magnetocrystalline anisotropy, for the crystal as relaxed in r²SCAN", "program": "dft"}, "notes": ["The remaining notes are on the crystal's structure and ground state.", "Without a U, r²SCAN can turn an insulating oxide or halide with moments into a metal.", "r²SCAN can give a metal moments that are too large, or that the real one lacks, and can choose the wrong order."], "caution": "The crystal's structure or ground state is in some doubt; see the notes after the results.", "structure": {"cell": {"a": 6.701, "b": 10.097, "c": 4.158, "beta": 100.55}, "sites": [["K", "2a", 0, 0, 0], ["Zr", "4h", 0, 0.3203, 0.5], ["F", "4g", 0, 0.2664, 0], ["F", "4i", 0.4066, 0, 0.2332], ["F", "8j", 0.1908, 0.1432, 0.5659]], "relaxed_in": "r²SCAN", "starting_structure": "a calculated one from the Alexandria database"}, "ground_state": {"method": "r²SCAN", "program": "dft", "energy_above_hull_meV_per_atom": 25, "magnetic_order": "ferromagnetic", "kind_of_order_is_decided_in_this_method": false}, "notes_on_the_results": {"notes": ["The anisotropy is not settled, since the spins' response to spin–orbit coupling could not be solved.", "The remaining notes are on the crystal's structure and ground state.", "The magnetic order is undecided, since the lowest states are too close to rank with confidence.", "The ground state's Fermi level lies about 0.6 eV above a gap of about 5.8 eV, with 1 electron between them for every 11 atoms."]}, "run_times": {"this_calculation": ["r²SCAN single point with force-theorem magnetic anisotropy, stopped by an error (11 atoms, 288 k-points, spin-polarised): 62 s on 16 vCPUs (Intel Xeon)."]}}